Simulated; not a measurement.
{"formula": "KGe2VCl8", "space_group": "P-1", "property": "effective masses", "method": {"name": "r²SCAN+U+rVV10 without spin–orbit coupling or phonons, as the bare bands' conductivity masses, averaged over each edge's carriers at 300 K", "program": "The DFT code and BoltzTraP2 26.3.1"}, "notes": ["A carrier's mass is the harmonic mean over directions.", "The distance to the next band is the least at one k-point, among the states within 0.1 eV of the edge.", "A density-of-states mass is that of one band with both spins which would hold as many carriers.", "The moments are held in their order, which a real crystal may have lost at 300 K. Another order, even of nearly the same energy, can halve or double a heavy mass.", "Values are capped at 50 mₑ. A heavier mass is only rough, and the interpolation's noise can make it far too light.", "These masses can depend strongly on the U, and with the same U two codes differed by a quarter in one of our tests. Real carriers in such a crystal may hop as small polarons, which are left out.", "Coordinates of k are in the reciprocal axes of the conventional cell.", "The remaining notes are on the crystal's structure and ground state.", "In our tests on five chlorides and bromides, the gap in r²SCAN with a U was up to 1.5 eV too narrow.", "r²SCAN+U+rVV10 can choose the wrong magnetic order, or give one to a crystal that really has none."], "caution": "Some of these results are doubtful; see the notes after them.", "structure": {"cell": {"a": 6.398, "b": 6.88, "c": 8.07, "alpha": 90.82, "beta": 90.56, "gamma": 121.03}, "sites": [["K", "1a", 0, 0, 0], ["Ge", "2i", 0.3302, 0.6652, 0.6662], ["V", "1b", 0, 0, 0.5], ["Cl", "2i", 0.0624, 0.7616, 0.319], ["Cl", "2i", 0.263, 0.325, 0.3296], ["Cl", "2i", 0.3401, 0.6819, 0.9442], ["Cl", "2i", 0.3337, 0.0682, 0.6685]], "relaxed_in": "r²SCAN+U+rVV10 (U = 1 eV on V)", "starting_structure": "a calculated one from the Alexandria database"}, "values": {"electron_mass_mₑ": 9.5, "electron_masses_by_direction_mₑ": {"at 10° from [1−10]": 5.8, "at 3° from [111]": 9.2, "at 16° from [11−1]": 30}, "electron_density_of_states_mass_mₑ": 4.9, "effective_density_of_conduction_states_at_300_K_per_cm3": 2.7e+20, "conduction_bottom_at": "Γ", "distance_to_the_next_conduction_band_of_its_spin_eV": 1.18, "distance_to_the_conduction_bottom_of_the_other_spin_eV": 1.2, "hole_mass_mₑ": 2.7, "hole_masses_by_direction_mₑ": {"at 2° from the normal to the bc plane": 1.6, "along b": 2.0, "normal to the ab plane": "over 50"}, "hole_density_of_states_mass_mₑ": 2.4, "effective_density_of_valence_states_at_300_K_per_cm3": 9.5e+19, "valence_top_at": "zone-boundary point k = (0.5, 0, −0.5)", "distance_to_the_next_valence_band_of_its_spin_eV": 0.19, "distance_to_the_valence_top_of_the_other_spin_eV": 0.45}, "ground_state": {"method": "r²SCAN+U+rVV10", "program": "dft", "energy_above_hull_meV_per_atom": 57, "magnetic_order": "ferromagnetic", "kind_of_order_is_decided_in_this_method": false}, "notes_on_the_results": {"notes": ["Holes, whose edge lies at the zone-boundary point k = (0.5, 0, −0.5): 1.64 mₑ at 2° from the normal to the bc plane, 2.04 along b and 110 normal to the ab plane, with a harmonic mean of 2.71. Their density-of-states mass, that of one band with both spins which would hold as many carriers as all their valleys do, is 2.43 mₑ. At the edge's own wavevector, the next band of its spin lies 0.51 eV lower. Among the states within 0.1 eV of the edge, that vertical distance falls to about 0.19 eV. The other spin's edge lies about 0.45 eV lower.", "HSE06 puts the valence top at zone-boundary point k = (0.5, 0, 0), so the holes' masses may differ from these.", "The gap of these bands, 1.11 eV, is well under HSE06's, 2.33, but HSE06 can overstate the gaps of such compounds, so either may be the nearer.", "The remaining notes are on the crystal's structure and ground state.", "The crystal's relaxation moved far from the starting structure.", "The crystal's strongest bonds, judged by their lengths, formed layers before its relaxation, and now form a three-dimensional network.", "The magnetic order is undecided, since the lowest states are too close to rank with confidence.", "The gap depends on the order: in r²SCAN+U+rVV10 and on the same k-points, another state, with opposed spins and no net moment, has a gap that is 0.24 eV wider."], "on_the_method": {"known_error": "We have no test on magnets or on bands as narrow as its electrons', whose masses depend strongly on the functional and the U, and whose real carriers often hop as small polarons."}}, "run_times": {"this_property": ["r²SCAN+U+rVV10 single point with band energies, 5 runs (12 atoms, 144 k-points, spin-polarised): from 47 s (bands at 304 k-points) to 72 s (bands at 320 k-points) on 16 vCPUs (Intel Xeon), summing to 4.8 min.", "BoltzTraP2, band interpolation and Boltzmann transport (12 atoms, 4 bands, 574 irreducible k-points): 7 s on 4 vCPUs (AMD EPYC).", "Together these used 78 vCPU-minutes."]}}